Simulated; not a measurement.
{"formula": "HfH2", "space_group": "I4/mmm", "property": "Seebeck coefficient against doping and temperature", "of": {"carriers": "electrons"}, "method": {"name": "Boltzmann equation at a constant relaxation time, on r²SCAN's bands with spin–orbit coupling", "program": "The DFT code and BoltzTraP2 26.3.1", "known_error": "In our tests on six undoped semimetals at 300 K, it had the wrong sign in four, and missed the measured coefficients by 9 to 177 μV/K. In later tests with the DFT code on ScAs and WSi₂, whose bands overlap by over 1 eV, it had the right signs, and missed their small coefficients by up to 7 μV/K. Our only test on a doped crystal whose bands overlap by over 0.1 eV in r²SCAN was Cu₃SbSe₄, which is really a semiconductor, and there it missed measured coefficients by up to 340 μV/K."}, "notes": ["Each mass is that of one parabolic band with as many electrons and the same conductivity or Seebeck coefficient. Those are of the electrons alone, and count the undoped crystal's own among them.", "The values without an axis are for grains of all orientations side by side.", "While one sign of carrier conducts, the coefficient depends on how the relaxation time changes with energy, and not on its length. The second set of values has scattering in proportion to the density of states, which in doped crystals missed measurements by more, nearly always falling short, and sometimes had the wrong sign. Among undoped semimetals it had the measured sign in CoSi, NbP, NbAs, TaAs and ScAs, but on r²SCAN's bands not in Fe₂VAl.", "Doping only moves the Fermi level in the static crystal's bands, which is crude at 10²¹ per cm³. Phonon drag and polarons are left out, and whether the crystal can be so doped or so heated isn't calculated."], "caution": "Some of these results are doubtful; see the notes after them.", "structure": {"cell": {"a": 3.465, "c": 4.308}, "sites": [["Hf", "2a", 0, 0, 0], ["H", "4d", 0, 0.5, 0.25]], "relaxed_in": "r²SCAN", "starting_structure": "a measured one from the Crystallography Open Database"}, "values": {"net_doping_per_cm3": [1e+18, 1e+19, 1e+20, 1e+21], "seebeck_coefficient_microvolt_per_K": {"300 K": [-5, -5, -5, -6], "600 K": [-10, -10, -11, -14], "900 K": [-17, -17, -18, -22]}, "seebeck_coefficient_with_scattering_by_density_of_states_microvolt_per_K": {"300 K": [-9, -9, -9, -11], "600 K": [-22, -22, -22, -21], "900 K": [-30, -30, -30, -27]}, "seebeck_coefficient_by_axis_microvolt_per_K": {"a": {"300 K": [-4, -4, -4, -5], "600 K": [-10, -10, -10, -13], "900 K": [-16, -16, -16, -21]}, "c": {"300 K": [-5, -5, -5, -6], "600 K": [-12, -12, -12, -14], "900 K": [-20, -20, -20, -23]}}, "conductivity_over_relaxation_time_1e18_per_ohm_m_s": {"300 K": [250, 250, 250, 260], "600 K": [260, 260, 260, 270], "900 K": [260, 260, 260, 280]}, "conductivity_over_relaxation_time_by_axis_1e18_per_ohm_m_s": {"a": {"300 K": [250, 250, 250, 260], "600 K": [250, 250, 250, 260], "900 K": [260, 260, 260, 270]}, "c": {"300 K": [260, 260, 260, 270], "600 K": [260, 260, 260, 280], "900 K": [270, 270, 270, 280]}}, "undoped_seebeck_coefficient_microvolt_per_K": {"300 K": -5, "600 K": -10, "900 K": -17}, "undoped_seebeck_coefficient_with_scattering_by_density_of_states_microvolt_per_K": {"300 K": -9, "600 K": -22, "900 K": -30}, "undoped_seebeck_coefficient_by_axis_microvolt_per_K": {"a": {"300 K": -4, "600 K": -10, "900 K": -16}, "c": {"300 K": -5, "600 K": -12, "900 K": -20}}, "undoped_conductivity_over_relaxation_time_1e18_per_ohm_m_s": {"300 K": 250, "600 K": 260, "900 K": 260}, "undoped_conductivity_over_relaxation_time_by_axis_1e18_per_ohm_m_s": {"a": {"300 K": 250, "600 K": 250, "900 K": 260}, "c": {"300 K": 260, "600 K": 260, "900 K": 270}}, "undoped_carriers_of_each_sign_per_cm3": {"300 K": 1.3e+21, "600 K": 1.4e+21, "900 K": 1.6e+21}, "fermi_level_above_the_conduction_band_bottom_eV": {"300 K": [0.42, 0.42, 0.42, 0.48], "600 K": [0.42, 0.42, 0.43, 0.48], "900 K": [0.42, 0.43, 0.43, 0.48]}, "conductivity_mass_in_electron_masses": {"300 K": [0.24, 0.24, 0.24, 0.27], "600 K": [0.25, 0.25, 0.25, 0.28], "900 K": [0.27, 0.27, 0.27, 0.29]}, "seebeck_mass_in_electron_masses": {"300 K": [1.1, 1.1, 1.1, 1.2], "600 K": [1.2, 1.2, 1.2, 1.2], "900 K": [1.2, 1.2, 1.2, 1.3]}, "highest_power_factor_over_relaxation_time_1e10_W_per_m_K2_s": {"300 K": 0.85, "600 K": 4.9, "900 K": 13}, "doping_at_that_power_factor_per_cm3": {"300 K": 1e+21, "600 K": 1e+21, "900 K": 1e+21}, "seebeck_coefficient_at_that_power_factor_microvolt_per_K": {"300 K": -6, "600 K": -14, "900 K": -22}, "overlap_of_these_bands_eV": 0.85}, "ground_state": {"method": "r²SCAN", "program": "dft", "energy_above_hull_meV_per_atom": 0, "magnetic_order": "none"}, "notes_on_the_results": {"notes": ["The undoped crystal's own electrons and holes change the coefficient by 10 μV/K or more up to 10²¹ per cm³ at 300 K, up to 10²¹ at 600 K and up to 10²¹ at 900 K, and the second set's often at heavier doping and lower temperature too. Those values hang on the overlap, and on giving electrons and holes the same relaxation time. r²SCAN can close a real gap. HSE06 gives these bands no gap.", "The bands have an overlap of 0.85 eV, against an overlap of 1.22 eV without spin–orbit coupling. A narrow gap or an overlap can change much with the method, and these results with it.", "Within 0.3 eV of their bottom, the conduction bands have minima at Γ (one valley) and at a point near k = (0.56, 0, 0.31) (8 valleys, 0.07 eV higher). Here k is in the reciprocal axes of the conventional cell. Valleys with a barrier of under 15 meV between them count as one.", "BoltzTraP2 interpolated the bands from 671 k-points that symmetry leaves distinct, and misses further points in and around the overlap by about 2 meV.", "If the real crystal has a gap, even HSE06 may leave it too narrow or closed, since the structure was relaxed without one, which can move the bonds that set it.", "The undoped values hang on the overlap, and the coefficient above all on the assumption that electrons and holes have the same relaxation time.", "The highest power factor is sought among the dopings of 10¹⁷ to 10²¹ per cm³ that give the coefficient the carriers' own sign, and leave the Fermi level within 0.5 eV of the overlap. At 300, 600 and 900 K it is still rising at one of those limits. At 300, 600 and 900 K its coefficient is under 100 μV/K in size, so the carriers' own conduction of heat would leave a poor thermoelectric."]}, "run_times": {"this_property": ["r²SCAN+SOC single point with band energies, 3 runs (3 atoms, 2,000 k-points): from 13 s (bands at 163 k-points) to 17 s (bands at 289 k-points) on 4 vCPUs (Intel Xeon), summing to 46 s.", "BoltzTraP2, band interpolation and Boltzmann transport (3 atoms, 4 bands, 671 irreducible k-points): 15 s on 4 vCPUs (AMD EPYC).", "BoltzTraP2, band interpolation and search for valleys (3 atoms, 4 bands, 671 irreducible k-points): 12 s on 4 vCPUs (AMD EPYC).", "Together these used 4.9 vCPU-minutes."]}}